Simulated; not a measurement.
{"defect": "a dangling bond on Si, backed by three Si (a model of the Pb1 centre)", "passivant": "Br", "place": "1.1 Å into the Si from interface 2, Si(001) under Si₄O₅N₂", "stack": "Si₄O₅N₂ on Si(001)", "series": ["one dangling bond's passivants (at H122, a dangling bond on Si, backed by three Si (a model of the Pb1 centre)) in a stack of Si₄O₅N₂ on Si(001), by the passivant", "Br on the dangling bonds in a stack of Si₄O₅N₂ on Si(001)"], "model": "The clean cell has 236 atoms and is 11.5 × 11.5 Å in the plane. It repeats 18 Å of Si and 11 Å of amorphous Si₄O₅N₂, with no vacuum. In the plane the Si has r²SCAN's lattice constant (a = 5.444 Å). The film is one small, fully bonded network of about 2.4 g/cm³, which stands in for the glass. The channel's atoms with one, two and three bonds to O or N number 4, 4 and 1 at interface 1, and 4, 5 and 3 at interface 2. The cell is one of 48 networks that were annealed by switching bonds under a model of springs, with six H atoms on chosen sorts of site. The learned potential PET-MAD relaxed the lowest, and r²SCAN chose among eight for a low energy, a clean gap, a small field in the channel and a usual density. The cell was aged until 47 anneals and pushes with PET-MAD proposed nothing that r²SCAN put 0.01 eV lower. r²SCAN then relaxed its atoms and its period. A real interface has many local structures, and this is only one.", "method": "Plane-wave PAW DFT in our DFT code, with waves that fade out about a cutoff of 510 eV and end at 561, the one k-point (¼, ¼, ¼) and 0.01 eV of Gaussian smearing. The meta-GGA r²SCAN and the screened hybrid HSE06 each relaxed all the atoms, at a fixed lattice. The learned potential PET-MAD, which knows no charge, relaxed 11 starts of the bare defect and 40 with the passivant, and proposed their forms. Rough neutral single points, and then the relaxed states' orbitals, suggested which charges could be stable with the Fermi level between about -1.6 and 2.7 eV on HSE06's scale below. No charge past ±4 was tried, nor past ±2 in a cell that differs from the clean one only by an O atom or an added H. r²SCAN relaxed the likeliest forms, and any that were built by rule, with the charge +1, 0 or −1 when bare and 0 with the passivant. In each charge that the passivated one held, it also relaxed any new form among the lowest two that another learned potential found from those forms and 32 or more distortions. For the passivated defect that search had two rounds, whose starts and forms are counted together, repeats included. The second had more and other distortions, and handed up to twice as many forms to r²SCAN. HSE06 relaxed the lowest of them, and further starts. Each charge's lowest state was then solved again with a free spin and a search for lower electronic states. A charge counts only if it stays at the defect, and its periodic images are removed by this study's own solution of Komsa and Pasquarello's model for layered dielectrics. The single points are only of the charges that HSE06 holds. So small a cell can't show a shallow level. A layer's band edges are calculated apart, in the same functional on a k-mesh, and lined up by the potential at its inner atoms. They are the bulk material's, and lack a thin layer's confinement, though a monolayer's are those of the lone sheet. A crystal's have r²SCAN's shift from spin–orbit coupling, which nothing else has, and a glass's lie in the tails of its bands. No energy has vibrations or temperature.", "known_errors": "Against 10 measured activation energies of H₂'s reaction with dangling bonds and of the H's loss, with zero-point terms, HSE06 was 0.35 eV off on average (16% of their size). That missed our marks, but beat predicting no change between like cases. The others' mean misses were: HISS 0.36 eV (17%), r²SCAN 0.39 eV (18%). At the Si and Ge of a channel, its barriers counted from H₂ in the gas were on average 0.33 eV too low (21%), and its energies to free an H atom 0.48 eV too high (18%). Some of the measured barriers count from H₂ dissolved in the oxide, which could move that first error by 0.1 eV (6%) either way. Those are all in Si, SiGe, SiC or SiO₂, and no other material's, passivant's or step's energy was checked. r²SCAN's anharmonic X–H stretches were on average 2.6% from 12 measured ones, some of them on free surfaces. That failed our check, as it did no better between like cases than predicting no change. Against 10 measured levels of dangling bonds at Si and SiC under SiO₂, HSE06 was 0.58 eV off on average (28% of the gap). That failed our check, as it did no better between like cases than predicting no change. On Si its +1/0 levels were on average 0.31 eV too low (28%), and its 0/−1 levels 0.13 eV too high (12%). On SiC those of a C adatom over a second-layer C, which may not be the measured centre, were 2.01 eV too high (62%). Against 46 measured levels of main-group defects in bulk crystals, placed in the middle of such stacks' channels, HSE06 gave a value for 43, and was 0.13 eV off on average (7% of the gap). That missed our marks, but beat predicting no change between like cases. Against 24 measured levels of transition metals placed likewise, HSE06 was 0.18 eV off on average (13% of the gap). That passed our check. Against 9 measured levels in insulators, which are less surely assigned, HSE06 gave a value for 7, and was 0.54 eV off on average (8% of the insulator's calculated gap), mostly too low. That missed our marks, but beat predicting no change between like cases. Against 36 measured valence offsets at insulators, HSE06 was 0.73 eV off on average (36% of their size), mostly too low. That missed our marks, but beat predicting no change between like cases. HSE06's isotropic hyperfine couplings were a median of 22% from 9 measured ones. That missed our marks, but beat predicting no change between like cases. A 4×4 k-mesh moved r²SCAN's formation energies of seven defects by up to 0.03 eV (about 1%) in a stack on Si that is 12 Å wide, and a Si vacancy's by 0.18 eV (about 5%) in one of 11 Å. The search for forms had one round unless the method says two, and it can miss a lower one, above all in a glass. After one round, a harder search put some charge over 0.1 eV lower in r²SCAN in 18 of 70 random defects, by 0.55 eV on average (19% of those formation energies) and up to 1.3. After two, a third round did so in 8 of 50 others, by 0.47 eV on average (23% of those formation energies) and up to 1.0. A state with fewer than two unpaired electrons had our DFT code's light search for lower electronic states, and its standard one lowered none of 180 such states. In 139 defects, VASP's r²SCAN levels on the same structures differed by 0.02 eV on average (0.8% of the first layer's HSE06 gap). In 73 cases drawn at random, a wider search from another seed found a passivated form over 0.1 eV lower in r²SCAN for 21, by up to 3.44 eV (74% of its binding energy). In 69 cases, VASP's r²SCAN binding energy on the same structures differed by 0.03 eV on average (0.5%).", "notes": ["The stack was built round an H atom at this site, so a larger passivant may have less room than one that was there as the insulator grew.", "In each charge the search preferred forms in which the passivant stays as a cap on that atom. One with other bonds can be lower.", "Bare: At a level outside the gap of Si, one of the two charges would in time give its carrier to those bands. It stays at the defect here, since this thin cell's gap is wider or its own atoms hold it.", "With the passivant: No other charge was run, as no form had an orbital at the defect that could take one in that range. This cell can't show a shallow level."], "conventions": "Edges, levels and orbitals count from each functional's own valence edge of Si, where that layer comes nearest to the bare defect. A built-in field makes that edge vary with depth, which moves any energy that changes the charge. A binding energy is what it takes to remove the passivant, and a reaction energy is negative where passivation gives energy off. An energy at an edge or at mid-gap has the Fermi level there in Si, and each defect in its lowest held charge. Atoms keep their numbers in the clean stack, added ones follow those, and z runs across the layers. Each near atom is at its periodic image nearest the defect, so a bond may cross the cell's edge. An IAO charge is an atom's charge in our DFT code's intrinsic atomic orbitals.", "band_edges_eV": {"HSE06": {"Si": {"valence": 0.0, "conduction": 1.13}, "amorphous Si₄O₅N₂": {"valence": -2.21, "conduction": 3.79}}, "HISS": {"Si": {"valence": 0.0, "conduction": 1.41}, "amorphous Si₄O₅N₂": {"valence": -2.54, "conduction": 4.32}}, "TASK": {"Si": {"valence": 0.0, "conduction": 1.0}, "amorphous Si₄O₅N₂": {"valence": -2.13, "conduction": 4.49}}, "r²SCAN": {"Si": {"valence": 0.0, "conduction": 0.76}, "amorphous Si₄O₅N₂": {"valence": -1.8, "conduction": 3.23}}, "G₀W₀ from HSE06, in the bulk crystal, on HSE06's scale, with no like correction to the defect's levels": {"known_error": "G₀W₀'s edges aren't shown to be better than the hybrids'. It has no vertex terms or vibrations, its gap of Si is 1.41 eV, or 26% over the 1.12 measured at room temperature, and a start from r²SCAN made seven crystals' gaps 6 to 15% narrower.", "Si": {"valence": -0.55, "conduction": 0.86}}}, "binding_energy_eV": {"against a free Br atom": {"with both in charge 0": {"HSE06": 1.46, "HISS": 1.49, "r²SCAN": 1.6}, "at the valence edge": {"HSE06": 1.33, "HISS": 1.27, "r²SCAN": 1.6}, "at mid-gap": {"HSE06": 1.46, "HISS": 1.49, "r²SCAN": 1.6}, "at the conduction edge": {"HSE06": 1.46, "HISS": 1.49, "r²SCAN": 1.6}}}, "reaction_energy_at_mid-gap_eV": {"exchanging atoms with Br₂ molecules": {"HSE06": -0.32, "HISS": -0.43, "r²SCAN": -0.45}, "from HBr, giving off 1/2 H₂": {"HSE06": 0.22, "HISS": 0.13, "r²SCAN": 0.08}}, "effect on the gap of Si": {"bare, it has a deep level in the gap; with the passivant, it is neutral across the gap": ["HSE06", "HISS"], "bare, it is neutral across the gap; with the passivant, it is neutral across the gap": ["r²SCAN"]}, "lowest_held_charges_as_the_Fermi_level_rises_through_that_gap": {"bare": {"HSE06": ["+1", "0"], "HISS": ["+1", "0"], "TASK": ["0", "−1"], "r²SCAN": ["0"]}, "passivated": {"HSE06": ["0"], "HISS": ["0"], "r²SCAN": ["0"]}}, "charge_transition_levels_eV": {"bare": {"+1/0": {"HSE06": 0.13, "HISS": 0.22, "TASK": -0.18, "r²SCAN": -0.15}, "0/−1": {"HSE06": 1.13, "HISS": 1.47, "TASK": 0.98, "r²SCAN": 0.88}}, "passivated": "No deep level was found."}, "agreement_of_the_functionals": {"spread_of_the_binding_energy_at_mid-gap": "0.14 eV, or 10% of HSE06's binding energy", "all_give_the_reaction_with_the_elements_one_sign": true, "all_give_one_effect_on_the_gap": false}, "bare_at_mid-gap_in_HSE06": [{"charge": "0", "net_spin_moment_mu_B": 1, "atoms": [{"atom": "Si2", "bonds_angstrom": {"Si10": 2.317, "Si11": 2.323, "Si3": 2.325}, "bond_angles_degrees": [105.4, 107.0, 115.4], "iao_charge": -0.07, "iao_charge_in_the_clean_stack": 0.04}], "largest_move_of_a_host_atom_angstrom": {"within 5 Å": 0.08, "beyond": 0.15}, "hirshfeld_spins": {"Si2": 0.56}, "hyperfine_couplings_MHz": [{"atom": "Si2", "isotope": "Si-29", "isotropic": -356.7, "principal_values": [-499.3, -286.6, -284.4]}, {"atom": "Si23", "isotope": "Si-29", "isotropic": -32.0, "principal_values": [-38.1, -30.1, -27.7]}, {"atom": "Si22", "isotope": "Si-29", "isotropic": -23.8, "principal_values": [-32.9, -19.4, -19.0]}, {"atom": "Si3", "isotope": "Si-29", "isotropic": -20.6, "principal_values": [-28.6, -17.8, -15.4]}], "localised_orbitals": [{"eV": -0.15, "spin": "up", "filling": 1.0, "share_on_the_near_atoms": 0.67, "largest_shares": {"Si2": 0.33, "Si10": 0.06, "Si11": 0.05}}], "included_correction_for_periodic_images_eV": 0.0}], "passivated_in_HSE06": [{"charge": "0", "net_spin_moment_mu_B": 0, "atoms": [{"atom": "Br237", "bonds_angstrom": {"Si2": 2.223}, "iao_charge": -0.13}, {"atom": "Si2", "bonds_angstrom": {"Br237": 2.223, "Si10": 2.311, "Si3": 2.334, "Si11": 2.336}, "bond_angles_degrees": [86.4, 99.9, 106.5, 113.2, 121.6, 127.0], "iao_charge": 0.11, "iao_charge_in_the_clean_stack": 0.04}], "new_bonds_angstrom": {"Si2–Br237": 2.22}, "largest_move_of_a_host_atom_angstrom": {"within 5 Å": 0.36, "beyond": 0.16}, "included_correction_for_periodic_images_eV": 0.0, "near_atoms_angstrom": {"Br237": [-0.42, 0.57, -0.86], "Si2": [0.42, -0.57, 0.86], "Si10": [-0.07, 1.29, 2.14], "Si3": [2.66, -0.68, 0.21], "O233": [-2.68, -1.11, -0.43], "O232": [2.86, 0.16, -1.13], "Si11": [-0.19, -2.72, 1.54], "Si4": [-0.09, 3.12, 0.71], "O230": [1.35, 3.1, -0.11], "O208": [0.39, -0.73, -3.29], "Si172": [-2.58, -1.34, -2.03], "O219": [-1.56, 3.23, -0.07], "O195": [1.55, 1.62, -2.83], "O214": [-2.24, 0.0, -2.89], "O121": [3.19, -2.2, 0.12], "O120": [3.72, -0.14, 1.32], "Si166": [0.77, 0.72, -3.91], "Si22": [1.86, 1.37, 3.37], "Si23": [1.69, -2.67, 3.02]}}], "run_times": ["r²SCAN relaxation in our DFT code, 10 runs (235 to 236 atoms): 60 to 140 s each on 16 vCPUs (AMD EPYC).", "search of the defect's forms with the learned potential PET-MAD, 3 runs (235 to 236 atoms): 156 to 299 s each on 16 vCPUs (AMD EPYC, Intel Xeon).", "r²SCAN single point with a search for lower states in our DFT code, 4 runs (235 to 236 atoms): 84 to 185 s each on 16 vCPUs (AMD EPYC).", "r²SCAN rough single points on the proposed forms in our DFT code, 3 runs (235 to 236 atoms): 51 to 81 s each on 16 vCPUs (AMD EPYC, Intel Xeon 6975P-C).", "HSE06 relaxation in our DFT code, 4 runs (235 to 236 atoms): 206 to 580 s each on 16 vCPUs (AMD EPYC).", "HSE06 single point with a search for lower states in our DFT code, 4 runs (235 to 236 atoms): 29 to 35 s each on one H200.", "HISS single point with a search for lower states in our DFT code, 4 runs (235 to 236 atoms): 45 to 52 s each on one H200.", "TASK single point with a search for lower states in our DFT code, 4 runs (235 to 236 atoms): 90 to 151 s each on 16 vCPUs (AMD EPYC).", "r²SCAN relaxation in our DFT code, 2 runs (236 atoms): 10 to 19 s each on one H100.", "relaxations with a learned potential, and not DFT, 2 runs (236 atoms): 3 to 10 s each on one shared H100.", "r²SCAN single point with a search for lower states in our DFT code (236 atoms): 17 s on one H100.", "HSE06 relaxation in our DFT code (236 atoms): 16 s on one H100.", "HSE06 single point with a search for lower states in our DFT code (236 atoms): 34 s on one H100.", "HISS single point with a search for lower states in our DFT code (236 atoms): 44 s on one H100."]}